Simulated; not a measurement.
{"formula": "C4H14Br4N2Pd", "space_group": "P2_1/c", "property": "band gap under pressure", "method": {"name": "r²SCAN+rVV10, from cells of slightly less and more volume with the shape and atoms relaxed, at 0 K", "program": "dft", "known_error": "In our tests of r²SCAN on nine mostly stiff crystals without moments, the gap's dE/d ln V was on average 1.0 eV from the measured one and its dE/dP 7 meV per GPa, though a soft crystal's error per GPa can be many times that."}, "notes": ["Its molecules, chains or layers are only weakly bound to one another, so the modulus, and any slope per GPa, is rough.", "The remaining notes are on the crystal's structure and ground state.", "In our tests on compounds of Rh, Ir, Pd, Pt or Au with oxygen or a halogen, the gap in r²SCAN+rVV10 was typically 30 to 50% narrower than HSE06's, which may itself be too wide."], "values": {"gap_slope_with_pressure_meV_per_GPa": -147, "gap_slope_with_log_volume_eV": 2.87, "least_direct_gap_slope_with_log_volume_eV": 2.76, "hydrostatic_bulk_modulus_GPa": 19.5}, "structure": {"cell": {"a": 9.259, "b": 7.794, "c": 7.978, "beta": 103.17}, "sites": [["N", "4e", 0.2256, 0.0376, 0.5608], ["H", "4e", 0.1557, 0.0473, 0.6439], ["H", "4e", 0.1685, 0.5236, 0.9507], ["H", "4e", 0.2474, 0.1626, 0.5305], ["H", "4e", 0.3243, 0.6832, 0.1799], ["H", "4e", 0.4038, 0.6442, 0.9018], ["H", "4e", 0.4162, 0.4902, 0.2583], ["H", "4e", 0.4499, 0.1745, 0.417], ["Pd", "2a", 0, 0, 0], ["C", "4e", 0.3625, 0.56, 0.1424], ["C", "4e", 0.4647, 0.5833, 0.0208], ["Br", "4e", 0.0311, 0.7155, 0.7338], ["Br", "4e", 0.2728, 0.0373, 0.0553]], "relaxed_in": "r²SCAN+rVV10", "starting_structure": "a measured one from the Crystallography Open Database"}, "ground_state": {"method": "r²SCAN+rVV10", "program": "dft", "energy_above_hull_meV_per_atom": 40, "band_gap_eV": 1.28, "magnetic_order": "none"}, "notes_on_the_results": {"notes": ["With 2% less and more volume (steps of 0.02 in ln V), and the shape and atoms relaxed, the pressure changes by +0.42 and −0.36 GPa, which is a bulk modulus of 19.5 GPa. Each 1% of volume changes a by 0.22%, b by 0.44% and c by 0.31%, and the angles too.", "The r²SCAN+rVV10 gap changes by −59 meV when squeezed and by +56 meV when stretched, so dE/d ln V is 2.87 eV and dE/dP is −147.3 meV per GPa.", "The least direct gap changes by −56 meV when squeezed and by +54 meV when stretched, so its dE/d ln V is 2.76 eV and its dE/dP is −141.5 meV per GPa."]}, "run_times": {"this_property": ["r²SCAN+rVV10 relaxation in a fixed cell, 7 runs (50 atoms, 72 k-points): from 11 s (2 steps) to 78 s (6 steps) on 16 vCPUs, summing to 3.7 min.", "r²SCAN+rVV10 single point with band energies, 3 runs (50 atoms, 3×3×3 k-mesh, bands at 47 k-points): 9 to 11 s each on 16 vCPUs (AMD EPYC), summing to 29 s.", "Together these used 67 vCPU-minutes."]}}